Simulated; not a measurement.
{"formula": "CaMg14Al", "space_group": "Amm2", "property": "plasma frequency and Fermi velocity", "method": {"name": "r²SCAN", "program": "The DFT code and BoltzTraP2 26.3.1", "known_error": "In our tests on 28 metals, its plasma frequencies missed the measured ones by 13% in the median and were mostly too high, most of all in the magnets Fe and FeSn, at 1.7 and 2.6 times the measured."}, "notes": ["BoltzTraP2 interpolated the bands from 4992 irreducible k-points. The sums over the Fermi surface are at 300 K, without spin–orbit coupling. The plasma frequency is Drude's, unscreened. All electrons are taken to have one mean free path λ, which isn't calculated. Correlations that make electrons heavier are left out."], "caution": "The crystal's structure or ground state is in some doubt; see the notes after the results.", "structure": {"cell": {"a": 10.329, "b": 6.374, "c": 11.23}, "sites": [["Ca", "2a", 0, 0, 0], ["Mg", "2b", 0.5, 0, 0.005], ["Mg", "2b", 0.5, 0, 0.5027], ["Mg", "4c", 0.2376, 0, 0.3423], ["Mg", "4c", 0.2588, 0, 0.8367], ["Mg", "4d", 0, 0.2427, 0.7493], ["Mg", "4e", 0.5, 0.2457, 0.2548], ["Mg", "8f", 0.2536, 0.247, 0.59], ["Al", "2a", 0, 0, 0.5132]], "relaxed_in": "r²SCAN", "starting_structure": "a calculated one from the Alexandria database"}, "values": {"plasma_frequency_eV": 4.8, "rms_fermi_velocity_1e5_m_per_s": 6.8, "resistivity_times_mean_free_path_1e-16_ohm_m2": 15.5, "lowest_plasma_frequency_eV": 4.24, "highest_plasma_frequency_eV": 5.12, "resistivity_times_mean_free_path_along_best_axis_1e-16_ohm_m2": 14.0, "resistivity_times_mean_free_path_along_worst_axis_1e-16_ohm_m2": 18.9}, "ground_state": {"method": "r²SCAN", "program": "dft", "energy_above_hull_meV_per_atom": 55, "magnetic_order": "none"}, "notes_on_the_results": {"notes": ["The plasma frequency is 5.12 eV along c, 5.00 along b and 4.24 along a, with a root mean square of 4.80. On their own k-mesh, these sums have 0.44 states per eV and atom at the Fermi level.", "The resistivity times λ is 14.0 × 10⁻¹⁶ Ω m² along c, 14.4 along b and 18.9 along a, with a harmonic mean of 15.5.", "The remaining notes are on the crystal's structure and ground state.", "Learned potentials relaxed some other structures of this formula and put them higher, and DFT didn't calculate them, so one may still be lower."]}, "run_times": {"this_property": ["r²SCAN single point with band energies, 13 runs (16 atoms, 120 k-points): from 13 s (bands at 52 k-points) to 2.1 min (bands at 1,793 k-points) on 16 vCPUs, summing to 15 min.", "BoltzTraP2, band interpolation and Boltzmann transport, 5 runs (16 atoms, 10 bands): from 5 s (52 irreducible k-points) to 20 s (1,793 irreducible k-points) on 4 vCPUs (Intel Xeon), summing to 51 s.", "BoltzTraP2, band interpolation and Boltzmann transport (16 atoms, 10 bands, 4,992 irreducible k-points): 81 s on 32 vCPUs (AMD EPYC).", "Together these used 4.7 vCPU-hours."]}}